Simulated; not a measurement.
{"formula": "V2O5", "space_group": "C2/m", "property": "relaxed structure and formation energy", "method": {"name": "r²SCAN+rVV10", "program": "dft", "known_error": "On layered crystals in our tests, it missed measured formation enthalpies by 0.08 eV per atom and volumes by 1.9% on average. Its competing phases and elements may have used one too. Put on one zero, their energies agreed within 0.13 meV per atom in nine of ten, but about one magnetic run in fifty ended in another state."}, "notes": ["DFT took every step of the relaxation. No distortion of lower symmetry was looked for, except any that an order of spins or orbitals brings, so the crystal may be unstable against one.", "The hull is built from a list of measured and predicted phases of these elements, in the same method. Most of those were relaxed by a learned potential and then loosely by DFT, which in a few left the potential's cell as it was.", "In our tests the cohesive energies of 22 transition metals missed by 0.4 eV per atom on average, and a compound carries its elements' errors in proportion.", "A label such as O1 counts that element's sites, in the structure's order.", "The formation energy is relative to bcc V and O₂ molecules.", "The gap in r²SCAN+rVV10 is typically 20 to 30% too narrow, by our tests."], "caution": "Some of these results are doubtful; see the notes after them.", "structure": {"cell": {"a": 11.509, "b": 3.539, "c": 4.241, "beta": 90.38}, "sites": [["V", "4i", 0.1483, 0, 0.1091], ["O", "2a", 0, 0, 0], ["O", "4i", 0.1467, 0, 0.4811], ["O", "4i", 0.3186, 0, 0.9988]], "relaxed_in": "r²SCAN+rVV10", "before_relaxation": {"source": "a calculated one from the Materials Project", "space_group": "P-1", "cell": {"a": 6.29, "b": 6.597, "c": 7.364, "alpha": 77.37, "beta": 80.02, "gamma": 75.91}, "sites": [["V", "2i", 0.1638, 0.2157, 0.0626], ["V", "2i", 0.3198, 0.6637, 0.107], ["O", "2i", 0.0237, 0.2023, 0.2682], ["O", "2i", 0.0249, 0.6687, 0.1074], ["O", "2i", 0.2859, 0.9532, 0.0255], ["O", "2i", 0.3594, 0.6182, 0.3223], ["O", "2i", 0.3807, 0.3738, 0.0368]]}}, "values": {"formation_energy_eV_per_atom": -2.492, "energy_above_hull_meV_per_atom": 15, "cohesive_energy_eV_per_atom": 5.94, "band_gap_eV": 1.91, "gap_is_direct": false, "least_direct_gap_eV": 2.06, "density_g_per_cm3": 3.5, "volume_Å3_per_atom": 12.34, "magnetic_order": "none", "dimensions_of_bonding": 3, "is_polar": false, "nearest_neighbours_Å": {"V–O": 1.58}, "neighbours": {"V": "5 O at 1.58 to 2.02 Å [distorted VO₅ square pyramid; 1 more O at 2.66 Å]", "O1": "2 V at 1.77 Å (180° apart)", "O2": "1 V at 1.58 Å", "O3": "3 V (2 at 1.87 and 1 at 2.02 Å)"}, "shortest_distances_of_other_pairs_Å": {"V–V": 3.08}, "lowest_mixture_of_other_formulas": [{"formula": "V3O7", "space_group": "I4/mmm", "share_of_atoms": 0.952, "formation_energy_eV_per_atom": -2.563, "structure_is_from": "the Materials Project"}, {"formula": "O2", "space_group": "C2/m", "share_of_atoms": 0.048, "formation_energy_eV_per_atom": -0.068, "structure_is_from": "the Materials Project"}], "energy_above_that_mixture_meV_per_atom": -48}, "measured": ["Measured on V2O5 (Pmmn): band gap 2.3 eV.", "Measured on V2O5 (Pmmn): cohesive energy 5.6292 eV per atom (0 K).", "Measured on V2O5 (Pmmn): cohesive energy 5.56 eV per atom.", "Measured on V2O5 (Pmmn): density 3.36 g/cm³ (293 K).", "Measured on V2O5 (Pmmn): density 3.35 g/cm³ (298 K).", "Measured on V2O5 (orthorhombic, Pmmn): density 3.35 g/cm³.", "Measured on V2O5 (orthorhombic, Pmmn): formation enthalpy -1551 kJ/mol (298 K).", "Measured on V2O5 (Pmmn): formation enthalpy -373 kcal/mol (298 K).", "Measured on V2O5 (orthorhombic Pmmn): optical gap 2.08 eV (powder, 300 K, UV-vis diffuse reflectance).", "Measured on V2O5 (orthorhombic Pmmn): optical gap 2.11 eV (powder, 300 K, UV-vis diffuse reflectance).", "Measured on V2O5 (Pmmn): smallest direct gap 2.3 eV (powder, diffuse reflectance).", "Measured: volume 12.42 Å³/atom (diffraction)."], "notes_on_the_results": {"notes": ["The crystal's relaxation began in space group P-1 with 14 atoms in the primitive cell, and ended within 0.03 Å of the higher symmetry of space group C2/m.", "Through its 5 O, V shares edges with 2 V, and corners with 3 V (V–O–V 143 to 180°).", "The strongest bonds, judged by their lengths, form layers, but the longer bonds between those add up to enough for the network to count as three-dimensional. They wouldn't if all were about 0.1 Å longer, so calling it three-dimensional says little about how firmly the layers hold.", "Started from a learned potential's guess instead, DFT relaxes the crystal into another form, which isn't clearly lower.", "The crystal lies 15 meV per atom above another structure of this formula, one from our own calculations in space group P4/n. That structure has a formation energy of −2.507 eV per atom and 12.1 Å³ per atom, and is listed with 14 atoms in its primitive cell. On its own mesh of k-points, that structure's gap is 1.6 eV in r²SCAN+rVV10.", "Another structure of this formula, a measured one (COD 2020756) in space group Pmmn, lies 1 meV per atom below the crystal, which counts as a tie, and has nearly the same volume.", "No moments survive from a start with parallel spins.", "The band gap is indirect, from the zone-boundary point k = (1, 0, −0.5) to the zone-boundary point k = (1, 0, 0). The least direct gap lies at the zone-boundary point k = (1, 0, −0.5). Here k is in the reciprocal axes of the conventional cell."]}, "run_times": {"relaxation_and_ground_state": ["r²SCAN+rVV10 single point, 3 runs (spin-polarised): from 5 s (7 atoms, 120 k-points) to 21 s (14 atoms, 36 k-points) on 4 vCPUs (AMD EPYC), summing to 44 s.", "r²SCAN+rVV10 relaxation, 2 runs: 7 s (7 atoms, 480 k-points, 2 steps) and 11 s (14 atoms, 45 k-points, 16 steps) on 16 vCPUs (AMD EPYC).", "r²SCAN+rVV10 relaxation, 5 runs: from 4 s (7 atoms, 120 k-points, 2 steps) to 38 s (14 atoms, 30 k-points, 20 steps) on 4 vCPUs, summing to 83 s.", "r²SCAN+rVV10 relaxation, 2 runs (14 atoms, 240 k-points, 2 steps): 3 s each on one H100 GPU.", "r²SCAN+rVV10 single point with band energies, 2 runs (7 atoms, 120 k-points): 4 s (bands at 18 k-points) and 9 s (bands at 165 k-points) on 4 vCPUs (AMD EPYC).", "Together these used 14 vCPU-minutes and 6 s of an H100."]}}